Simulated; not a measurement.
{"formula": "Li10PbSi2O10", "space_group": "C2/m", "property": "dielectric response", "method": {"name": "r²SCAN perturbation theory, at 0 K", "program": "dft", "known_error": "In our tests of r²SCAN on salts of Pb or Bi, without spin–orbit coupling, the static permittivity was typically 17% from the measured one and up to 68% (12 crystals), and no electronic permittivity under 10 was compared with a measurement."}, "notes": ["The indices and the reflectance, at normal incidence, hold well below the gap and above the vibrations, and the polarisability is by Clausius and Mossotti's relation. A single permittivity is a mean over directions, and the single index and the reflectance follow from the mean electronic permittivity. The principal indices are listed lowest first, and the birefringence is their spread.", "Tensors have x along a and y in the plane of a and b, and a Born tensor is that of the atom at its site's listed position, with a row for each direction of the field. An element's sites are numbered in the structure's order.", "The listed frequencies are harmonic, at Γ and transverse, with each degenerate set given once. Stability away from Γ wasn't calculated.", "The remaining notes are on the crystal's structure and ground state.", "The gap in r²SCAN is typically 20 to 30% too narrow, by our tests.", "With spin–orbit coupling a gap in r²SCAN is usually too narrow, so it needn't be nearer the real one than the gap without."], "caution": "Some of these results are doubtful; see the notes after them.", "values": {"static_permittivity": 11.4, "electronic_permittivity": 3.05, "ionic_permittivity": 8.34, "refractive_index": 1.75, "principal_refractive_indices": [1.721, 1.737, 1.779], "birefringence": 0.058, "reflectance_below_the_gap": 0.074, "electronic_polarisability_Å3_per_formula_unit": 21.9, "static_permittivity_tensor": [[10.7, 0, -0.49], [0, 14.4, 0], [-0.49, 0, 9.05]], "electronic_permittivity_tensor": [[3.02, 0, 0.02], [0, 2.96, 0], [0.02, 0, 3.16]], "born_charges_e": [{"site": "Li1", "mean": 1.05, "tensor": [[0.85, 0, -0.02], [0, 1.29, 0], [0.08, 0, 1.0]]}, {"site": "Li2", "mean": 1.18, "tensor": [[1.33, 0, -0.05], [0, 1.12, 0], [0, 0, 1.08]]}, {"site": "Li3", "mean": 1.06, "tensor": [[1.04, 0, -0.01], [0, 1.08, 0], [0.06, 0, 1.06]]}, {"site": "Li4", "mean": 1.17, "tensor": [[1.29, 0, 0.04], [0, 1.07, 0], [0.05, 0, 1.14]]}, {"site": "Li5", "mean": 0.98, "tensor": [[0.77, -0.13, 0.01], [-0.14, 1.03, -0.14], [-0.12, -0.14, 1.14]]}, {"site": "Li6", "mean": 0.98, "tensor": [[1.12, -0.06, 0.05], [0.04, 0.93, 0.1], [0.13, 0.03, 0.89]]}, {"site": "Li7", "mean": 1.03, "tensor": [[1.18, -0.03, 0.02], [0.02, 0.91, 0.03], [0, -0.05, 0.99]]}, {"site": "Pb", "mean": 2.25, "tensor": [[2.19, 0, -0.15], [0, 1.99, 0], [-0.38, 0, 2.58]]}, {"site": "Si1", "mean": 2.69, "tensor": [[2.53, 0, -0.02], [0, 2.94, 0], [-0.22, 0, 2.6]]}, {"site": "Si2", "mean": 2.99, "tensor": [[3.2, 0, 0.05], [0, 2.94, 0], [0.12, 0, 2.83]]}, {"site": "O1", "mean": -1.95, "tensor": [[-1.74, 0, 0.73], [0, -2.24, 0], [0.77, 0, -1.87]]}, {"site": "O2", "mean": -1.78, "tensor": [[-1.68, 0, -0.24], [0, -1.82, 0], [-0.24, 0, -1.85]]}, {"site": "O3", "mean": -1.76, "tensor": [[-1.45, 0, 0.25], [0, -1.74, 0], [0.34, 0, -2.09]]}, {"site": "O4", "mean": -1.83, "tensor": [[-2.53, 0, 0.06], [0, -1.47, 0], [0.01, 0, -1.48]]}, {"site": "O5", "mean": -1.77, "tensor": [[-1.68, 0, 0.13], [0, -1.45, 0], [0.11, 0, -2.18]]}, {"site": "O6", "mean": -1.96, "tensor": [[-1.92, 0, -0.73], [0, -1.43, 0], [-0.52, 0, -2.53]]}, {"site": "O7", "mean": -1.83, "tensor": [[-1.92, -0.2, 0.05], [-0.29, -2.02, 0.07], [0.14, 0.16, -1.55]]}, {"site": "O8", "mean": -1.83, "tensor": [[-1.85, -0.22, -0.16], [-0.22, -2.01, -0.26], [-0.23, -0.24, -1.62]]}], "infrared_active_frequencies_cm-1": [66, 67, 77, 91, 120, 147, 163, 166, 204, 208, 217, 240, 245, 260, 263, 272, 276, 276, 302, 312, 327, 330, 349, 359, 375, 382, 386, 392, 399, 405, 417, 419, 424, 437, 444, 447, 449, 455, 461, 469, 476, 479, 483, 485, 506, 509, 519, 539, 552, 572, 585, 588, 594, 602, 605, 620, 642, 652, 827, 838, 843, 888, 920, 927, 944, 990], "permittivity_that_each_adds": [0.17, 0.58, 1.95, 0.31, 0.03, 0.12, 0.13, 0.0, 0.14, 0.79, 0.11, 0.19, 0.14, 0.0, 0.34, 0.0, 0.06, 0.0, 0.01, 0.34, 0.05, 0.06, 0.18, 0.05, 0.26, 0.02, 0.02, 0.01, 0.08, 0.1, 0.03, 0.14, 0.0, 0.04, 0.01, 0.01, 0.25, 0.01, 0.22, 0.01, 0.21, 0.11, 0.16, 0.19, 0.06, 0.07, 0.01, 0.01, 0.01, 0.02, 0.03, 0.01, 0.01, 0.0, 0.0, 0.0, 0.04, 0.05, 0.01, 0.02, 0.09, 0.07, 0.03, 0.09, 0.04, 0.01], "other_optical_frequencies_cm-1": [35, 63, 87, 99, 112, 135, 137, 146, 157, 162, 181, 194, 211, 232, 239, 241, 263, 270, 274, 283, 284, 291, 299, 322, 328, 343, 350, 364, 371, 381, 382, 399, 402, 415, 416, 419, 424, 443, 452, 454, 469, 474, 479, 484, 491, 496, 507, 521, 523, 534, 543, 552, 571, 581, 594, 595, 606, 615, 642, 657, 683, 836, 846, 852, 878, 902, 925, 945, 978], "highest_polar_longitudinal_frequency_cm-1": 1016}, "structure": {"cell": {"a": 29.727, "b": 6.039, "c": 5.116, "beta": 99.46}, "sites": [["Li", "4i", 0.0078, 0, 0.7602], ["Li", "4i", 0.1761, 0, 0.4298], ["Li", "4i", 0.2298, 0, 0.1358], ["Li", "4i", 0.368, 0, 0.5137], ["Li", "8j", 0.0641, 0.214, 0.2298], ["Li", "8j", 0.1318, 0.2801, 0.0376], ["Li", "8j", 0.1949, 0.2586, 0.793], ["Pb", "4i", 0.461, 0, 0.2118], ["Si", "4i", 0.1005, 0, 0.6956], ["Si", "4i", 0.2807, 0, 0.6882], ["O", "4g", 0, 0.2501, 0], ["O", "4i", 0.0506, 0, 0.5031], ["O", "4i", 0.0946, 0, 0.01], ["O", "4i", 0.2277, 0, 0.739], ["O", "4i", 0.2856, 0, 0.3762], ["O", "4i", 0.4082, 0, 0.8566], ["O", "8j", 0.1298, 0.2186, 0.6437], ["O", "8j", 0.1937, 0.2741, 0.1756]], "relaxed_in": "r²SCAN", "starting_structure": "a calculated one from the Materials Project"}, "ground_state": {"method": "r²SCAN", "program": "dft", "energy_above_hull_meV_per_atom": 2, "magnetic_order": "none"}, "notes_on_the_results": {"notes": ["Of the 8.34 that the ions add to the mean permittivity, 1.95 comes from the vibration at 77 cm⁻¹ (kinetic energy 53% Li and 42% O) and 0.79 from that at 208 cm⁻¹ (62% Li and 36% O). The lowest vibration that adds 0.1 or more is at 66 cm⁻¹ (42% Pb, 31% O, 15% Li and 11% Si), and adds 0.17. The polar vibrations' mean frequency, weighted by what each adds and taken over inverse squares, is 118 cm⁻¹.", "The lowest optical vibration's kinetic energy is 67% Li and 29% O, and the highest one's 55% O and 42% Si.", "The lowest vibration at Γ, at 35 cm⁻¹, is too near zero to tell whether the crystal would distort.", "The structure's symmetry forbids piezoelectricity."]}, "run_times": {"this_property": ["r²SCAN DFPT Γ-point phonons, permittivity and Born charges with their ground state (46 atoms, 25 k-points, further k-points of its own for the field's response): 2.3 min on 16 vCPUs (Intel Xeon)."]}}